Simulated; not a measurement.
{"material": "amorphous N₄₃Si₃₁H₂₆ at 2.112 g/cm³", "nominal_atomic_percent": {"H": 26.0, "N": 43.0, "Si": 31.0}, "how_its_cells_were_made": "Learned potentials (NEPs) cooled 6 melts of about 120 atoms (starting temperature 4000 K) at 8.8 K/ps, at the stated density. Of several coolings of each, the amorphous one of lowest energy was annealed by the learned potential PET-MAD. The amorphous ones were 3 from NEP89 and 3 from the NEP fitted to PBEsol. VASP, in r²SCAN+rVV10 without spin, then relaxed each glass's atoms at 0 K. Springs hindered gas molecules from forming while it was hot. The density is an input. So fast a quench leaves far more dangling bonds than a real film has, and the composition may really crystallise or unmix.", "cell": "Number 5 of 6. One cell's values scatter about the glass's.", "atoms_in_the_cell": {"H": 31, "N": 51, "Si": 37}, "structure": {"method": "A learned potential's quench, last relaxed in r²SCAN+rVV10 by our DFT code.", "cubic_cell_side_angstrom": 11.196, "positions_angstrom": {"H": [[4.82, 2.84, 7.65], [9.16, 3.61, 6.53], [7.29, 0.44, 6.05], [1.47, 3.68, 0.11], [9.74, 0.14, 7.58], [8.05, 6.78, 10.47], [7.76, 9.97, 9.23], [4.55, 6.83, 4.81], [2.3, 9.59, 0.27], [6.79, 2.54, 10.64], [9.71, 2.87, 9.08], [9.33, 6.12, 4.91], [9.3, 3.63, 10.93], [2.43, 1.41, 0.13], [3.15, 10.34, 7.17], [3.65, 1.06, 8.84], [10.6, 1.23, 4.5], [10.01, 0.79, 1.41], [4.94, 9.42, 8.98], [4.35, 0.12, 0.05], [4.28, 9.23, 4.33], [2.85, 2.08, 2.41], [10.39, 10.11, 3.38], [6.29, 9.87, 1.05], [1.96, 10.02, 2.81], [8.8, 6.09, 7.39], [9.37, 8.36, 0.8], [3.52, 8.16, 2.29], [0.18, 7.04, 6.61], [4.96, 1.65, 0.21], [4.09, 8.62, 6.86]], "N": [[10.73, 4.63, 3.26], [1.75, 1.14, 10.62], [0.46, 7.08, 2.19], [0.51, 3.48, 6.04], [3.35, 7.18, 2.44], [3.9, 6.14, 5.21], [6.64, 8.91, 6.96], [2.0, 2.86, 7.96], [4.61, 0.84, 0.7], [4.49, 0.54, 3.77], [7.3, 4.59, 3.55], [1.13, 0.38, 8.15], [1.63, 4.51, 0.69], [1.59, 7.53, 4.7], [9.02, 3.9, 5.57], [9.36, 8.61, 6.41], [3.54, 3.48, 5.47], [9.02, 6.13, 1.53], [10.53, 10.92, 10.03], [5.22, 8.88, 4.42], [6.34, 4.77, 6.57], [6.62, 0.09, 5.37], [2.05, 10.15, 3.82], [4.65, 4.59, 2.86], [5.34, 6.9, 8.48], [0.79, 9.58, 6.31], [2.08, 5.02, 3.42], [8.72, 4.32, 10.47], [5.96, 10.0, 2.01], [10.53, 2.46, 8.62], [2.22, 0.99, 5.66], [1.34, 9.65, 0.6], [3.09, 5.43, 9.34], [6.22, 7.02, 2.26], [7.63, 8.89, 4.18], [2.18, 1.43, 2.8], [4.18, 6.06, 0.21], [11.02, 0.78, 1.43], [6.66, 4.49, 1.15], [9.48, 6.83, 4.2], [0.5, 5.24, 8.49], [1.26, 7.0, 10.72], [8.43, 9.22, 9.06], [10.69, 2.04, 3.9], [8.03, 6.59, 7.83], [6.14, 4.85, 9.51], [10.54, 9.29, 3.95], [10.16, 8.53, 0.2], [10.84, 8.14, 8.8], [6.2, 2.75, 5.27], [6.28, 1.88, 2.72]], "Si": [[6.5, 9.55, 5.35], [6.56, 5.73, 8.01], [10.53, 3.59, 4.68], [0.93, 9.13, 4.64], [5.33, 0.46, 2.2], [5.19, 8.49, 7.84], [9.96, 9.26, 9.83], [6.28, 8.6, 3.07], [2.62, 6.98, 6.08], [5.92, 1.33, 4.4], [7.03, 4.01, 10.72], [1.02, 4.17, 2.32], [8.14, 8.32, 7.58], [2.47, 5.76, 10.95], [4.67, 6.15, 1.89], [0.57, 11.18, 0.07], [0.54, 1.91, 2.53], [4.72, 5.85, 9.75], [2.12, 2.69, 6.17], [2.8, 0.49, 4.08], [6.13, 3.64, 2.6], [11.16, 6.54, 9.59], [0.4, 3.59, 7.83], [0.56, 8.06, 0.72], [2.19, 5.47, 7.86], [10.97, 8.37, 7.08], [3.56, 4.74, 4.23], [5.09, 3.5, 6.36], [7.33, 4.11, 5.2], [9.21, 8.45, 4.66], [1.83, 10.87, 6.79], [7.45, 5.71, 2.18], [2.22, 1.43, 8.97], [9.19, 5.96, 10.92], [1.87, 6.73, 3.21], [10.69, 0.7, 8.57], [10.23, 6.2, 2.8]]}}, "density": {"method": "It's an input.", "g_per_cm3": 2.11}, "pressure": {"method": "The static pressure at that density, in r²SCAN+rVV10 by our DFT code.", "known_error": "It was within 1.5 GPa of VASP's in 19 films. It depends on the quench, and isn't a prediction of a deposited film's stress.", "gpa": -4.3}, "thermal_conductivity": {"method": "Calculated by the harmonic theory of Allen and Feldman, in r²SCAN+rVV10 without spin, by our plane-wave PAW DFT code. That relaxed the cell's atoms again at its volume, to 0.003 eV/Å, and found its force constants by perturbation theory, at 500 eV and the k-point (¼, ¼, ¼). They were interpolated to 4×4×4 wavevectors, with the long-ranged forces of the Born charges. A mode's diffusivity sums its couplings to the others by the heat flux, and we gave that sum's delta function a Gaussian's standard deviation of 1.7 meV, which is four spacings of the lower half of the modes. The modes have Bose–Einstein statistics, and the structure is frozen at every temperature. Anharmonicity, the long free paths of sound waves, any electrons' heat and a film's interfaces are left out.", "known_error": "It failed its check, and can read far too low. For 17 films of silicon nitride, silicon and carbon at room temperature, it gave a median 0.7 of the measured value, and 0.4 to 1.0 for eight in ten. It told them apart no better than one constant does. Hydrogenated silicon came out at a third of the measured value, and a bulk diamond-like carbon at under a tenth. Three carbon films read 0.8 to 1.5 at room temperature, and 0.4 to 0.9 at 100 K.", "cautions": ["Some of these results are doubtful; see the notes after them."], "at_300_k_w_per_m_k": 0.888, "along_x_y_and_z_at_300_k_w_per_m_k": [0.86, 0.893, 0.912], "by_temperature_w_per_m_k": {"100 K": 0.362, "150 K": 0.551, "200 K": 0.696, "250 K": 0.805, "300 K": 0.888, "400 K": 1.0, "500 K": 1.07, "600 K": 1.11}, "notes_on_the_results": {"cautions": ["In this cell, halving or doubling the Gaussian changes the value at 100 K by 10%."]}}, "dielectric_response": {"method": "Perturbation theory in r²SCAN+rVV10 by our DFT code, on a shifted 2×2×2 mesh, with the ions' part from the harmonic modes at Γ. One soft mode can dominate that part in a cell.", "known_error": "These weren't checked against measurements, and defect levels in a quenched cell's gap can inflate them. In 16 cells the electronic constant was a median 7% above that of a method in VASP, and the static one 11%.", "electronic_dielectric_constant": 3.43, "static_dielectric_constant": 6.18, "mean_born_charges_e": {"H": 0.08, "N": -2.13, "Si": 2.87}}, "run_times": ["r²SCAN+rVV10 relaxation, perturbation theory with a field and Allen–Feldman sums in our DFT code (119 atoms): 799 s on 16 vCPUs (AMD EPYC)."]}